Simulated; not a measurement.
{"material": "amorphous As₄₈Ge₁₇S₃₀Te₅", "family": "selector and phase-change alloys", "design": {"base": "As", "second": "Te", "second_percent": 5, "third": "Ge", "third_percent": 17, "fourth": "S", "fourth_percent": 30}, "nominal_atomic_percent": {"As": 48.0, "Ge": 17.0, "S": 30.0, "Te": 5.0}, "method": "One cell of this glass, which learned potentials quenched from the melt and DFT then relaxed. One cell's values scatter about the glass's. The melts were cooled under a load, which was chosen to bring six trial glasses near their measured densities. So fast a quench leaves more disorder than a real glass has, and the composition may really crystallise or unmix. VASP then calculated the cells in r²SCAN+rVV10 at one k-point, without spin. A cell counts as relaxed if no force is over 0.15 eV/Å. A learned potential proposes how the ions follow a strain or a field, and directions in which it slides are pinned. That can leave one cell's modulus a fifth too high. The moduli are Voigt's averages, an upper bound. Neighbours are counted within 0.4 Å of the sum of their covalent radii but not across four-membered rings, and their means are over the atoms. The mean bond length averages each kind of bond's median. The formation energy is from the elements' crystals and molecules, whose runs had their own cutoff and k-meshes, with no correction. The electrons' responses are plain r²SCAN's. The spectrum is of independent electrons on a finer mesh, with the empty bands raised by HSE06's shift. Tauc's line is fitted where α is 100,000 to 400,000 per cm. The index is at 1550 nm, from that spectrum alone. The index leaves out the defects' absorption, below the Tauc gap or under 0.25 eV in r²SCAN. A nearly gapless cell's index can be a fifth from the others'.", "check_against_measurements": {"summary": "Against measurements on chalcogenide films and glasses, this method's mean error, and its root-mean-square error in a change, were: density 3% low and 4% (32 cases, and 1 with no value); Young's modulus 14% low and 20% (32 cases); index 7% high and 11% (18 cases); dielectric constant κ 4% high and 24% (8 cases, and 2 with no value); Tauc gap 22% low and 29% (27 cases). Over amorphous materials of all sorts, they were 1% high and 2% for 50 bond lengths, and 1% high and 13% for 53 coordination numbers. Between like materials the Tauc gap did no better than predicting no change. There were too few cases to judge dielectric constant κ. No formation energy or thermal conductivity was compared.", "properties": {"density": {"bar": "met", "least_change_taken_as_resolved": "10%"}, "Young's modulus": {"bar": "missed, with an error in a change of 20%, against a bar of 13% and 44% for predicting no change", "least_change_taken_as_resolved": "22%"}, "refractive index": {"bar": "missed, with an error in a change of 11%, against a bar of 3.5% and 22% for predicting no change", "least_change_taken_as_resolved": "13%"}, "mean bond length": {"bar": "missed, with an error in a change of 2.7% among films, against a bar of 2% and 22% for predicting no change", "least_change_taken_as_resolved": "4%"}, "mean coordination number": {"bar": "missed, with an error in a change of 13% (15% among films), against a bar of 10% and 69% for predicting no change", "least_change_taken_as_resolved": "17%"}}, "failed": {"Tauc gap, between like materials": "an error in a change of 29%, against a bar of 9% and 24% for predicting no change"}}, "atoms_in_the_cell": {"As": 48, "Ge": 17, "S": 30, "Te": 5}, "density_g_per_cm3": 4.015, "youngs_modulus_gpa": 24.218, "mean_coordination": 2.82, "mean_bond_length_angstrom": 2.398, "formation_energy_ev_per_atom": -0.028, "bulk_modulus_gpa": 17.113, "shear_modulus_gpa": 9.579, "failures": [], "structure_from_the_learned_potential": {"cubic_cell_side_angstrom": 13.773, "positions_angstrom": {"As": [[3.219, 0.625, 1.482], [11.939, 4.95, 9.603], [10.607, 6.999, 9.189], [5.359, 2.954, 2.415], [4.605, 6.424, 5.634], [6.64, 11.945, 7.804], [6.431, 8.29, 3.335], [7.551, 0.51, 10.976], [8.125, 8.665, 13.67], [0.791, 7.241, 8.709], [6.338, 13.45, 5.952], [5.886, 5.349, 2.209], [3.79, 4.113, 13.015], [3.557, 6.238, 2.481], [0.489, 6.113, 6.53], [1.567, 12.585, 0.922], [9.426, 9.146, 11.581], [1.609, 2.344, 0.704], [8.441, 11.364, 11.046], [4.067, 0.348, 12.924], [5.562, 5.337, 11.669], [9.098, 3.478, 7.218], [10.633, 4.847, 5.851], [0.789, 10.324, 4.306], [1.753, 9.15, 1.226], [6.788, 6.066, 4.392], [4.015, 8.158, 3.973], [2.24, 6.054, 12.774], [9.472, 1.847, 11.886], [8.582, 5.728, 9.962], [7.65, 2.015, 1.886], [3.72, 6.903, 10.958], [7.716, 5.525, 7.616], [0.037, 0.574, 0.024], [13.712, 9.611, 6.567], [9.866, 3.649, 9.584], [0.543, 8.089, 3.153], [6.48, 0.452, 13.253], [2.783, 5.788, 8.968], [12.331, 11.292, 3.612], [5.02, 3.964, 9.699], [11.791, 8.33, 3.057], [3.169, 2.844, 10.949], [7.81, 9.483, 4.978], [0.501, 0.89, 11.389], [3.543, 7.583, 0.469], [9.7, 6.868, 6.866], [3.157, 11.836, 12.942]], "Ge": [[4.076, 12.757, 5.141], [11.879, 5.367, 1.028], [4.344, 11.784, 8.478], [11.285, 12.215, 6.878], [9.904, 0.3, 4.413], [1.229, 2.02, 8.333], [12.941, 12.23, 9.257], [3.081, 2.385, 5.079], [12.562, 4.55, 7.28], [7.94, 12.227, 13.278], [1.956, 12.667, 10.994], [8.733, 4.148, 0.941], [0.22, 3.162, 2.679], [7.112, 11.772, 4.306], [6.538, 9.514, 7.048], [12.296, 8.539, 13.257], [6.615, 9.855, 10.499]], "S": [[3.173, 11.31, 6.611], [13.378, 12.954, 7.172], [6.395, 8.418, 12.22], [3.471, 13.529, 9.542], [11.354, 9.528, 1.2], [11.056, 11.137, 8.805], [8.882, 12.524, 3.154], [9.717, 13.764, 6.646], [8.118, 3.507, 12.566], [0.777, 10.988, 10.109], [7.613, 10.579, 0.974], [12.682, 7.634, 6.019], [13.225, 2.496, 6.902], [3.184, 2.739, 7.247], [7.789, 8.868, 8.806], [10.992, 3.373, 0.778], [4.426, 10.098, 9.966], [1.514, 4.119, 9.934], [10.738, 6.402, 2.663], [1.85, 8.769, 7.437], [11.505, 9.957, 11.759], [11.646, 6.459, 12.831], [11.04, 10.637, 5.356], [5.289, 2.579, 4.646], [5.036, 7.825, 7.331], [0.695, 8.92, 12.999], [0.223, 5.303, 1.615], [2.321, 0.315, 4.638], [12.313, 0.065, 10.643], [1.962, 3.956, 4.047]], "Te": [[12.436, 0.163, 3.792], [6.582, 1.992, 9.128], [9.997, 13.703, 0.036], [8.819, 2.605, 4.119], [4.89, 11.686, 2.902]]}}, "structure_relaxed_by_dft": {"cubic_cell_side_angstrom": 13.854, "positions_angstrom": {"As": [[3.632, 0.717, 1.46], [11.531, 4.871, 9.869], [10.253, 6.923, 9.415], [5.56, 3.057, 2.324], [4.689, 6.36, 5.546], [6.673, 11.954, 7.822], [6.265, 8.448, 3.304], [7.685, 0.405, 10.879], [8.061, 8.769, 13.824], [0.935, 7.265, 8.951], [6.376, 13.504, 5.983], [6.015, 5.495, 2.046], [3.503, 4.015, 13.26], [3.635, 6.235, 2.301], [0.299, 6.135, 6.843], [1.771, 12.891, 0.922], [9.386, 9.164, 11.736], [2.027, 2.507, 0.816], [8.371, 11.344, 11.073], [4.247, 0.426, 12.91], [6.104, 5.261, 11.501], [8.921, 3.391, 7.071], [10.562, 4.91, 6.022], [0.687, 10.324, 4.506], [1.7, 9.175, 1.471], [6.856, 6.2, 4.245], [3.888, 8.076, 3.957], [2.345, 6.14, 12.649], [9.628, 1.73, 11.745], [8.094, 5.594, 9.703], [7.841, 2.032, 1.792], [4.05, 6.752, 10.93], [7.434, 5.384, 7.321], [0.361, 0.869, 13.795], [13.747, 9.65, 6.809], [9.488, 3.541, 9.523], [0.41, 8.103, 3.355], [6.654, 0.546, 13.165], [2.94, 5.758, 8.926], [12.312, 11.222, 3.78], [5.093, 3.865, 9.831], [11.727, 8.197, 3.238], [3.187, 2.821, 11.117], [7.789, 9.505, 4.932], [0.754, 0.996, 11.354], [3.43, 7.732, 0.38], [9.472, 6.865, 6.993], [3.274, 12.008, 13.002]], "Ge": [[4.109, 12.85, 5.191], [12.091, 5.359, 0.964], [4.375, 11.78, 8.487], [11.308, 12.323, 7.024], [9.978, 0.243, 4.42], [1.308, 2.09, 8.355], [13.042, 12.404, 9.373], [3.268, 2.498, 5.086], [12.409, 4.595, 7.578], [8.025, 12.331, 13.306], [2.06, 12.746, 11.015], [8.938, 4.171, 0.731], [0.46, 3.303, 2.718], [7.144, 11.828, 4.313], [6.565, 9.525, 7.047], [12.262, 8.733, 13.549], [6.505, 9.826, 10.614]], "S": [[3.153, 11.386, 6.627], [13.413, 13.052, 7.251], [6.292, 8.439, 12.397], [3.585, 13.573, 9.547], [11.034, 9.354, 1.413], [11.077, 11.394, 9.043], [8.926, 12.563, 3.154], [9.744, 0.008, 6.673], [8.342, 3.479, 12.43], [0.794, 11.104, 10.17], [7.541, 10.732, 0.944], [12.577, 7.704, 6.407], [13.241, 2.599, 7.115], [3.348, 2.753, 7.263], [7.703, 8.854, 8.905], [11.208, 3.387, 0.555], [4.348, 10.064, 9.965], [1.598, 4.135, 9.913], [10.982, 6.141, 2.753], [1.863, 8.731, 7.48], [11.4, 10.124, 12.04], [11.925, 6.619, 12.939], [11.044, 10.653, 5.595], [5.474, 2.709, 4.559], [5.072, 7.809, 7.236], [0.476, 9.545, 13.459], [0.389, 5.335, 1.48], [2.455, 0.445, 4.6], [12.567, 0.234, 10.742], [2.064, 4.124, 4.214]], "Te": [[12.519, 13.85, 3.888], [6.565, 1.881, 9.068], [10.116, 13.792, 13.796], [9.273, 2.644, 3.86], [4.882, 11.692, 2.956]]}}, "run_times": ["melt and quench on a learned NEP in LAMMPS, and an anneal on PET-MAD-S 1.6, 6 runs (100 atoms): 1,122 to 1,269 s each on 4 vCPUs (AMD EPYC).", "r²SCAN+rVV10 relaxation in VASP, 6 runs (100 atoms): 509 to 2,890 s each on 16 vCPUs (AMD EPYC).", "r²SCAN response to a field in VASP, 3 runs (100 atoms): 1,355 to 2,629 s each on 16 vCPUs (AMD EPYC, Intel Xeon).", "r²SCAN+rVV10 force constants in VASP, 3 runs (100 atoms): 433 to 729 s each on 16 vCPUs (AMD EPYC, Intel Xeon).", "r²SCAN+rVV10 elastic constants in VASP, 6 runs (100 atoms): 596 to 1,744 s each on 16 vCPUs (AMD EPYC, Intel Xeon).", "HSE06 levels in VASP, 4 runs (100 atoms): 111 to 230 s each on 16 vCPUs (AMD EPYC, Intel Xeon).", "r²SCAN optical spectrum in VASP, 4 runs (100 atoms): 518 to 652 s each on 16 vCPUs (AMD EPYC, Intel Xeon).", "r²SCAN response to a field in VASP, with no result: 3,947 s on 16 vCPUs (AMD EPYC)."]}